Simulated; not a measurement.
{"material": "amorphous Ta₅₅Si₄₅ oxide", "family": "amorphous high-κ oxides", "design": {"base": "Ta", "second": "Si", "second_percent": 45, "third": null, "third_percent": 0, "fourth": null, "fourth_percent": 0, "nitrogen": 0}, "nominal_atomic_percent": {"O": 69.47, "Si": 13.74, "Ta": 16.79}, "method": "One cell of this glass, which learned potentials quenched from the melt and DFT then relaxed. One cell's values scatter about the glass's. Springs kept the hot anions from pairing. So fast a quench leaves more disorder than a real glass has, and the composition may really crystallise or unmix. VASP then calculated the cells in r²SCAN+rVV10 at one k-point, without spin. A cell counts as relaxed if no force is over 0.15 eV/Å. A learned potential proposes how the ions follow a strain or a field, and directions in which it slides are pinned. That can leave one cell's modulus a fifth too high. The moduli are Voigt's averages, an upper bound. Neighbours are counted within 1.32 times the cation's usual distance to its three nearest anions, and their means are over the cations. The mean bond length averages each kind of bond's median. The formation energy is from the elements' crystals and molecules, whose runs had their own cutoff and k-meshes, with no correction. The electrons' responses are plain r²SCAN's. The spectrum is of independent electrons on a finer mesh, with the empty bands raised by HSE06's shift. Tauc's line is fitted where α is 30,000 to 200,000 per cm, and no gap is given where it ends well below the cells' lowest transitions. The index is at 633 nm, from ε∞ in a finite field, with that spectrum's dispersion.", "check_against_measurements": {"summary": "Against measurements on dense films and bulk glasses of oxides and oxynitrides, this method's mean error, and its root-mean-square error in a change, were: density 1% low and 5% (45 cases); Young's modulus 18% low and 21% (29 cases); index 1% high and 3% (34 cases); dielectric constant κ 3% low and 37% (76 cases); Tauc gap 13% low and 23% (31 cases, and 1 with no value). Over amorphous materials of all sorts, they were 1% high and 2% for 50 bond lengths, and 1% high and 13% for 53 coordination numbers. No formation energy or thermal conductivity was compared.", "properties": {"density": {"bar": "met", "least_change_taken_as_resolved": "12%"}, "Young's modulus": {"bar": "missed, with an error in a change of 21% (23% among films), against a bar of 11% and 64% for predicting no change", "least_change_taken_as_resolved": "26%"}, "refractive index": {"bar": "missed, with an error in a change of 4.1% among films, against a bar of 3.5% and 19% for predicting no change", "least_change_taken_as_resolved": "7%"}, "dielectric constant κ": {"bar": "missed, with an error in a change of 37% (45% among films), against a bar of 15% and 90% for predicting no change", "least_change_taken_as_resolved": "57%"}, "Tauc gap": {"bar": "missed, with an error in a change of 23%, against a bar of 9% and 39% for predicting no change", "least_change_taken_as_resolved": "26%"}, "mean bond length": {"bar": "missed, with an error in a change of 2.7% among films, against a bar of 2% and 22% for predicting no change", "least_change_taken_as_resolved": "4%"}, "mean coordination number": {"bar": "missed, with an error in a change of 13% (15% among films), against a bar of 10% and 69% for predicting no change", "least_change_taken_as_resolved": "17%"}}}, "atoms_in_the_cell": {"O": 68, "Si": 14, "Ta": 16}, "density_g_per_cm3": 4.902, "youngs_modulus_gpa": 70.676, "mean_coordination": 4.733, "mean_bond_length_angstrom": 1.812, "formation_energy_ev_per_atom": -2.985, "static_dielectric_constant": 8.945, "refractive_index": 1.769, "tauc_gap_ev": 5.224, "bulk_modulus_gpa": 39.726, "shear_modulus_gpa": 29.363, "electronic_dielectric_constant": 3.037, "hse06_gap_between_levels_at_gamma_ev": 4.874, "failures": [], "structure_from_the_learned_potential": {"cubic_cell_side_angstrom": 11.448, "positions_angstrom": {"O": [[0.948, 7.851, 9.413], [9.979, 9.413, 7.098], [8.3, 2.54, 6.664], [2.028, 10.627, 5.321], [2.707, 11.163, 2.839], [1.016, 1.027, 9.376], [9.494, 4.864, 7.02], [8.199, 4.086, 1.041], [3.767, 4.509, 6.747], [8.089, 2.885, 3.993], [1.051, 7.52, 3.53], [4.036, 0.83, 4.911], [2.333, 5.781, 10.174], [6.269, 7.413, 9.924], [5.842, 1.965, 3.47], [5.814, 2.856, 0.946], [10.408, 3.076, 5.269], [4.664, 3.263, 10.074], [0.27, 1.099, 0.769], [7.617, 7.41, 3.069], [5.308, 11.364, 1.8], [0.085, 0.379, 6.626], [10.523, 3.188, 2.379], [2.188, 3.542, 8.625], [8.428, 9.818, 2.313], [6.576, 4.903, 2.936], [9.927, 3.063, 10.95], [6.301, 0.717, 6.65], [1.352, 5.585, 6.971], [8.113, 7.877, 0.556], [4.535, 10.269, 6.439], [0.947, 4.83, 4.366], [10.788, 2.676, 7.817], [1.19, 1.566, 3.966], [1.412, 3.671, 2.157], [7.304, 9.628, 6.68], [3.397, 8.715, 9.337], [1.416, 10.062, 8.07], [11.228, 9.915, 4.657], [10.232, 7.026, 10.515], [10.528, 0.412, 3.174], [1.567, 3.029, 6.265], [7.799, 0.347, 4.523], [8.448, 7.267, 6.681], [2.773, 0.805, 7.231], [0.977, 7.539, 0.92], [8.322, 5.288, 10.169], [3.443, 0.383, 11.38], [5.227, 9.801, 11.304], [1.795, 2.708, 11.144], [3.138, 6.381, 5.061], [3.433, 2.221, 2.043], [5.875, 6.366, 4.883], [0.219, 4.867, 0.032], [5.864, 10.225, 8.606], [7.342, 2.932, 10.21], [0.587, 9.8, 2.179], [10.687, 6.633, 5.431], [3.743, 4.306, 3.488], [8.403, 5.559, 4.728], [3.446, 4.547, 0.783], [1.198, 8.205, 6.294], [5.801, 3.566, 5.525], [10.17, 7.84, 2.23], [5.842, 0.877, 10.713], [8.082, 1.39, 1.769], [8.417, 8.491, 8.933], [1.505, 10.107, 10.661]], "Si": [[6.042, 10.627, 6.993], [7.143, 6.086, 3.886], [8.523, 8.742, 7.312], [2.215, 4.264, 7.136], [8.607, 8.224, 2.094], [9.738, 3.281, 6.751], [5.917, 2.504, 10.831], [3.031, 3.792, 2.134], [1.805, 9.19, 9.327], [4.973, 11.376, 0.228], [0.317, 8.21, 2.299], [9.301, 6.083, 5.965], [3.34, 11.337, 6.036], [8.483, 3.832, 10.925]], "Ta": [[0.246, 3.197, 3.936], [1.008, 1.661, 7.538], [8.372, 7.168, 10.302], [1.193, 6.601, 5.257], [11.407, 3.091, 0.724], [7.145, 3.142, 2.361], [4.222, 0.891, 3.031], [0.907, 11.088, 3.611], [0.276, 9.821, 6.476], [6.963, 2.097, 5.38], [1.59, 0.516, 11.026], [2.951, 4.014, 10.418], [0.651, 6.599, 10.828], [4.496, 5.057, 5.061], [5.215, 8.902, 9.703], [8.718, 0.14, 2.959]]}}, "structure_relaxed_by_dft": {"cubic_cell_side_angstrom": 11.402, "positions_angstrom": {"O": [[0.89, 7.813, 9.284], [9.947, 9.374, 7.04], [8.25, 2.515, 6.658], [2.023, 10.594, 5.275], [2.694, 11.125, 2.794], [1.026, 0.987, 9.355], [9.474, 4.836, 6.997], [8.132, 4.14, 1.027], [3.749, 4.534, 6.768], [8.071, 2.852, 3.987], [1.062, 7.519, 3.49], [4.05, 0.817, 4.9], [2.51, 5.904, 10.057], [6.281, 7.339, 9.856], [5.815, 1.99, 3.472], [5.77, 2.876, 0.969], [10.362, 3.022, 5.26], [4.557, 3.286, 10.084], [0.175, 1.077, 0.765], [7.578, 7.412, 3.072], [5.331, 11.312, 1.815], [0.091, 0.399, 6.569], [10.463, 3.227, 2.305], [2.097, 3.549, 8.63], [8.421, 9.81, 2.291], [6.513, 4.905, 2.969], [9.914, 3.188, 10.894], [6.26, 0.7, 6.66], [1.318, 5.583, 6.938], [8.104, 7.843, 0.549], [4.503, 10.197, 6.419], [0.874, 4.824, 4.329], [10.731, 2.649, 7.82], [1.23, 1.585, 3.938], [1.391, 3.643, 2.137], [7.271, 9.575, 6.684], [3.357, 8.685, 9.338], [1.434, 10.048, 8.009], [11.174, 9.875, 4.595], [10.216, 6.805, 10.498], [10.481, 0.496, 3.207], [1.574, 3.028, 6.254], [7.716, 0.321, 4.499], [8.392, 7.217, 6.705], [2.777, 0.813, 7.21], [0.964, 7.471, 0.874], [8.212, 5.254, 10.045], [3.413, 0.209, 11.368], [5.31, 9.714, 11.286], [1.877, 2.545, 11.177], [3.11, 6.348, 5.017], [3.437, 2.207, 2.011], [5.856, 6.378, 4.924], [0.647, 4.679, 11.149], [5.812, 10.155, 8.6], [7.279, 2.905, 10.195], [0.564, 9.786, 2.114], [10.632, 6.667, 5.428], [3.7, 4.24, 3.531], [8.378, 5.546, 4.711], [3.398, 4.593, 0.826], [1.243, 8.199, 6.243], [5.775, 3.553, 5.532], [10.132, 7.804, 2.222], [5.763, 0.888, 10.68], [8.03, 1.412, 1.734], [8.462, 8.485, 8.937], [1.408, 10.022, 10.605]], "Si": [[6.002, 10.562, 6.996], [7.103, 6.093, 3.901], [8.503, 8.704, 7.303], [2.192, 4.268, 7.141], [8.576, 8.21, 2.086], [9.694, 3.247, 6.739], [5.825, 2.52, 10.802], [3.02, 3.77, 2.148], [1.772, 9.151, 9.266], [4.971, 11.279, 0.243], [0.321, 8.185, 2.244], [9.266, 6.065, 5.96], [3.328, 11.289, 6.016], [8.414, 3.847, 10.868]], "Ta": [[0.203, 3.175, 3.888], [1.012, 1.664, 7.534], [8.336, 7.117, 10.252], [1.182, 6.592, 5.217], [0.018, 3.037, 0.676], [7.122, 3.155, 2.354], [4.221, 0.889, 3.021], [0.903, 11.065, 3.573], [0.286, 9.801, 6.42], [6.916, 2.065, 5.371], [1.565, 0.468, 11.023], [2.84, 4.079, 10.431], [0.709, 6.559, 10.695], [4.487, 5.04, 5.073], [5.183, 8.812, 9.689], [8.674, 0.176, 2.946]]}}, "run_times": ["melt and quench on the learned potential PET-MAD-S 1.6 (with VASP's single points, to correct its pressure), 6 runs (98 to 102 atoms): 6,435 to 6,828 s each on 4 vCPUs (AMD EPYC).", "r²SCAN+rVV10 relaxation in VASP, 6 runs (98 to 102 atoms): 560 to 1,610 s each on 16 vCPUs (AMD EPYC).", "r²SCAN response to a field in VASP, 4 runs (98 to 102 atoms): 1,042 to 2,928 s each on 16 vCPUs (AMD EPYC, Intel Xeon).", "r²SCAN+rVV10 force constants in VASP, 4 runs (98 to 102 atoms): 565 to 1,143 s each on 16 vCPUs (AMD EPYC, Intel Xeon).", "r²SCAN+rVV10 elastic constants in VASP, 6 runs (98 to 102 atoms): 861 to 2,940 s each on 16 vCPUs (AMD EPYC).", "HSE06 levels in VASP, 4 runs (98 to 102 atoms): 181 to 257 s each on 16 vCPUs (AMD EPYC, Intel Xeon).", "r²SCAN optical spectrum in VASP, 4 runs (98 to 102 atoms): 691 to 1,094 s each on 16 vCPUs (AMD EPYC).", "r²SCAN response to a field in VASP (again, by damped steps, as the Born charges had missed their sum rule), 3 runs (98 to 102 atoms): 2,968 to 4,446 s each on 16 vCPUs (AMD EPYC)."]}